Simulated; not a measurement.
{"formula": "YTiZn2", "space_group": "P4/mmm", "property": "a calculation that gave no result", "of": {"calculation": "magnetocrystalline anisotropy", "settings": {"functional": "r2SCAN", "self-consistent": false}}, "method": {"name": "magnetocrystalline anisotropy, for the crystal as relaxed in r²SCAN", "program": "dft"}, "notes": ["The remaining notes are on the crystal's structure and ground state.", "r²SCAN can give a metal moments that are too large, or that the real one lacks, and can choose the wrong order."], "caution": "The crystal's structure or ground state is in some doubt; see the notes after the results.", "structure": {"cell": {"a": 3.37, "c": 6.618}, "sites": [["Y", "1a", 0, 0, 0], ["Ti", "1b", 0, 0, 0.5], ["Zn", "2h", 0.5, 0.5, 0.2917]], "relaxed_in": "r²SCAN", "starting_structure": "a calculated one from the Alexandria database"}, "ground_state": {"method": "r²SCAN", "program": "dft", "energy_above_hull_meV_per_atom": 78, "magnetic_order": "antiferromagnetic"}, "notes_on_the_results": {"notes": ["The anisotropy is not settled, since the spins' response to spin–orbit coupling could not be solved.", "The remaining notes are on the crystal's structure and ground state.", "In its magnetic order, a distortion strains the crystal by up to 0.5%, which is averaged out in the structure that is given."]}, "run_times": {"this_calculation": ["r²SCAN single point with force-theorem magnetic anisotropy, stopped by an error (8 atoms, 256 k-points, spin-polarised): 43 s on 16 vCPUs (Intel Xeon)."]}}